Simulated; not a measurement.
{"formula": "K2Pb2Ge2O7", "space_group": "P-3", "property": "relaxed structure and formation energy", "method": {"name": "r²SCAN", "program": "dft", "known_error": "On oxides and halides in our tests, it missed measured formation enthalpies by 0.07 eV per atom and volumes by 1% on average. Its competing phases and elements may have used any of our builds. Put on one zero, their energies agreed within 0.13 meV per atom in nine of ten, but about one magnetic run in fifty ended in another state."}, "notes": ["The values with spin–orbit coupling rest on a further run, with no atom moved. All the others leave it out. In our tests on four compounds of Pb, formation energies lay 0.12 eV per atom below measured enthalpies on average without the coupling, and 0.03 below with it.", "The hull is built from a list of measured and predicted phases of these elements, in the same method. Most of those were relaxed by a learned potential and then loosely by DFT, which in a few left the potential's cell as it was.", "Without spin–orbit coupling, which lowers free atoms of Tl, Pb, Bi and Po, the cohesive energy is too high.", "A label such as O1 counts that element's sites, in the structure's order.", "The formation energy is relative to bcc K, fcc Pb, diamond Ge and O₂ molecules.", "Our list of phases has no other structure of this formula, so none was compared.", "The gap in r²SCAN is typically 20 to 30% too narrow, by our tests."], "structure": {"cell": {"a": 5.786, "c": 7.911}, "sites": [["K", "2d", "1/3", "2/3", 0.4241], ["Pb", "2d", "1/3", "2/3", 0.8816], ["Ge", "2c", 0, 0, 0.2255], ["O", "1a", 0, 0, 0], ["O", "6g", 0.1156, 0.3274, 0.708]], "relaxed_in": "r²SCAN", "before_relaxation": {"source": "a calculated one from the Materials Project", "space_group": "P-3", "cell": {"a": 5.886, "c": 8.109}, "sites": [["K", "2d", "1/3", "2/3", 0.4204], ["Pb", "2d", "1/3", "2/3", 0.8818], ["Ge", "2c", 0, 0, 0.2226], ["O", "1a", 0, 0, 0], ["O", "6g", 0.1484, 0.3284, 0.709]]}}, "values": {"formation_energy_eV_per_atom": -1.763, "energy_above_hull_meV_per_atom": 0, "cohesive_energy_eV_per_atom": 4.45, "band_gap_eV": 3.51, "gap_is_direct": false, "least_direct_gap_eV": 3.73, "density_g_per_cm3": 5.43, "volume_Å3_per_atom": 17.65, "magnetic_order": "none", "formation_energy_with_spin_orbit_eV_per_atom": -1.728, "band_gap_with_spin_orbit_eV": 3.43, "least_direct_gap_with_spin_orbit_eV": 3.66, "dimensions_of_bonding": 3, "is_polar": false, "nearest_neighbours_Å": {"Ge–O": 1.75, "Pb–O": 2.2, "K–O": 2.82}, "neighbours": {"K": "9 O (3 at 2.82, 3 at 2.83 and 3 at 3.34 Å)", "Pb": "3 O at 2.20 Å [PbO₃ trigonal pyramid]", "Ge": "4 O (3 at 1.75 and 1 at 1.78 Å) [GeO₄ tetrahedron]", "O1": "2 Ge at 1.78 Å (180° apart)", "O2": "1 Ge at 1.75 Å, 1 Pb at 2.20 Å (Ge–O–Pb 121°) and 3 K (1 at 2.82, 1 at 2.83 and 1 at 3.34 Å)"}, "shortest_distances_of_other_pairs_Å": {"Pb–Ge": 3.45, "K–K": 3.55, "Ge–Ge": 3.57, "K–Pb": 3.62, "K–Ge": 3.69, "Pb–Pb": 3.83}, "lowest_mixture_of_other_formulas": [{"formula": "Pb3GeO5", "space_group": "P2_1", "share_of_atoms": 0.462, "formation_energy_eV_per_atom": -1.475, "structure_is_from": "the Materials Project"}, {"formula": "K2GeO3", "space_group": "Cmce", "share_of_atoms": 0.41, "formation_energy_eV_per_atom": -1.932, "structure_is_by_analogy": true}, {"formula": "K2Ge4O9", "space_group": "P-3c1", "share_of_atoms": 0.128, "formation_energy_eV_per_atom": -1.929}], "energy_above_that_mixture_meV_per_atom": -42}, "notes_on_the_results": {"notes": ["DFT reaches this structure both by itself and after a learned potential has taken the relaxation's first steps. No distortion of lower symmetry was looked for, except any that an order of spins or orbitals brings, so the crystal may be unstable against one.", "Through its 3 O, Pb shares corners with 3 Ge. Through its 4 O, Ge shares corners with 3 Pb and 1 Ge (Ge–O–Ge 180°). That count leaves out K.", "The relaxed crystal is itself among the listed phases, one from the Materials Project, and the Materials Project or the COD lists a sample in its space group.", "No moments survive from a start with parallel spins.", "The band gap is indirect, from Γ to a point near k = (0.67, −0.33, 0.11). The least direct gap lies at a point near k = (0.63, −0.31, 0.11). Here k is in the reciprocal axes of the conventional cell."]}, "run_times": {"relaxation_and_ground_state": ["r²SCAN single point, 4 runs (13 atoms): from 5 s (24 k-points) to 14 s (192 k-points) on 4 vCPUs (AMD EPYC), summing to 39 s.", "r²SCAN relaxation, 2 runs (13 atoms): 11 s (48 k-points, 5 steps) and 12 s (24 k-points, 6 steps) on 4 vCPUs (AMD EPYC).", "r²SCAN single point with band energies (13 atoms, 48 k-points, bands at 75 k-points): 7 s on 16 vCPUs (AMD EPYC).", "r²SCAN single point with band energies, 2 runs (13 atoms, 48 k-points): 12 s (bands at 46 k-points) and 18 s (bands at 42 k-points) on 4 vCPUs (AMD EPYC).", "r²SCAN+SOC single point with band energies (13 atoms, 24 k-points, bands at 12 k-points): 7 s on 16 vCPUs (AMD EPYC).", "Together these used 9.9 vCPU-minutes."]}}